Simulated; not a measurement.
{"formula": "Co(C2H7ON4)2Cl4·2H2O", "space_group": "P2_1/c", "property": "a calculation that gave no result", "of": {"calculation": "an absorption spectrum", "settings": {"gap": "HSE06", "wavelength": 589, "thickness": 500}}, "method": {"name": "an absorption spectrum, for the crystal as relaxed in r²SCAN+rVV10", "program": "dft"}, "notes": ["The remaining notes are on the crystal's structure and ground state.", "Without a U, the gap in r²SCAN+rVV10 of a compound with moments on an open d shell can be several times too narrow.", "r²SCAN+rVV10 can choose the wrong magnetic order, or give one to a crystal that really has none."], "structure": {"cell": {"a": 6.23, "b": 11.231, "c": 11.663, "beta": 108.93}, "sites": [["Co", "2a", 0, 0, 0], ["C", "4e", 0.2227, 0.1262, 0.6507], ["C", "4e", 0.2453, 0.5897, 0.1258], ["O", "4e", 0.2072, 0.132, 0.9687], ["O", "4e", 0.2548, 0.1515, 0.5536], ["N", "4e", 0.2008, 0.2057, 0.7304], ["N", "4e", 0.2037, 0.0087, 0.683], ["N", "4e", 0.2327, 0.6938, 0.1764], ["N", "4e", 0.2924, 0.5817, 0.0236], ["H", "4e", 0.1447, 0.5062, 0.2537], ["H", "4e", 0.1835, 0.1801, 0.8108], ["H", "4e", 0.2081, 0.2058, 0.2131], ["H", "4e", 0.2272, 0.6961, 0.2626], ["H", "4e", 0.2123, 0.2132, 1.0045], ["H", "4e", 0.2615, 0.7298, 0.6375], ["H", "4e", 0.2891, 0.5006, 0.9852], ["H", "4e", 0.3198, 0.6574, 0.9831], ["H", "4e", 0.3664, 0.1071, 0.9963], ["Cl", "4e", 0.2214, 0.5037, 0.7139], ["Cl", "4e", 0.2723, 0.6374, 0.4545]], "relaxed_in": "r²SCAN+rVV10", "starting_structure": "a measured one from the Crystallography Open Database"}, "ground_state": {"method": "r²SCAN+rVV10", "program": "dft", "energy_above_hull_meV_per_atom": 44, "magnetic_order": "antiferromagnetic"}, "notes_on_the_results": {"notes": ["The electrons settled in another state when the spectrum was calculated."]}, "run_times": {"this_calculation": ["r²SCAN+rVV10 single point with independent-particle optics (156 atoms, 36 k-points, 18-point k-mesh for the optics, 679 bands, k·p interpolation between the k-points, spin-polarised): 8.6 min on 16 vCPUs (Intel Xeon).", "r²SCAN+rVV10 single point with independent-particle optics (156 atoms, 36 k-points, 1 k-point for the optics, 220 empty bands, spin-polarised): 16 min on 16 vCPUs (Intel Xeon).", "Together these used 6.5 vCPU-hours."]}}